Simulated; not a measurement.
{"formula": "Ba2ZnGe2O7", "space_group": "P-42_1m", "property": "dielectric response", "method": {"name": "r²SCAN perturbation theory, at 0 K", "program": "dft", "known_error": "In our tests against measurements, in r²SCAN, electronic permittivities of main-group and closed-shell compounds were typically 4% too high (65 crystals), and static ones under 20 were 4% off (85, mostly measured at room temperature)."}, "notes": ["The indices and the reflectance, at normal incidence, hold well below the gap and above the vibrations, and the polarisability is by Clausius and Mossotti's relation. A single permittivity is a mean over directions, and the single index and the reflectance follow from the mean electronic permittivity. The principal indices are listed lowest first, and the birefringence is their spread.", "Tensors have x along a and y in the plane of a and b, and a Born tensor is that of the atom at its site's listed position, with a row for each direction of the field. An element's sites are numbered in the structure's order.", "The listed frequencies are harmonic, at Γ and transverse, with each degenerate set given once. Stability away from Γ wasn't calculated.", "The static permittivity is for a cell that keeps its shape, so it leaves out any part from a piezoelectric strain.", "The remaining notes are on the crystal's structure and ground state.", "The gap in r²SCAN is typically 20 to 30% too narrow, by our tests."], "values": {"static_permittivity": 8.96, "electronic_permittivity": 3.14, "ionic_permittivity": 5.82, "refractive_index": 1.77, "principal_refractive_indices": [1.768, 1.768, 1.777], "birefringence": 0.009, "reflectance_below_the_gap": 0.077, "electronic_polarisability_Å3_per_formula_unit": 19.4, "static_permittivity_tensor": [[9.47, 0, 0], [0, 9.47, 0], [0, 0, 7.92]], "electronic_permittivity_tensor": [[3.13, 0, 0], [0, 3.13, 0], [0, 0, 3.16]], "born_charges_e": [{"site": "Ba", "mean": 2.65, "tensor": [[2.54, 0.37, -0.12], [0.37, 2.54, -0.12], [-0.01, -0.01, 2.87]]}, {"site": "Zn", "mean": 2.1, "tensor": [[2.42, -0.02, 0], [0.02, 2.42, 0], [0, 0, 1.46]]}, {"site": "Ge", "mean": 3.01, "tensor": [[3.02, 0.07, 0.02], [0.07, 3.02, 0.02], [-0.01, -0.01, 3.01]]}, {"site": "O1", "mean": -2.08, "tensor": [[-2.25, 0.84, 0], [0.84, -2.25, 0], [0, 0, -1.73]]}, {"site": "O2", "mean": -1.88, "tensor": [[-1.63, -0.15, -0.05], [-0.15, -1.63, -0.05], [-0.01, -0.01, -2.37]]}, {"site": "O3", "mean": -1.9, "tensor": [[-1.73, -0.22, 0.11], [-0.3, -2.27, -0.1], [0.11, 0.01, -1.68]]}], "infrared_active_frequencies_cm-1": [67, 92, 103, 112, 125, 148, 153, 161, 168, 179, 211, 227, 252, 269, 278, 307, 399, 400, 412, 451, 466, 485, 690, 695, 755, 761, 765, 837], "permittivity_that_each_adds": [0.01, 0.62, 0.63, 0.05, 0.52, 0.0, 0.0, 0.33, 0.63, 0.37, 0.35, 0.01, 0.05, 0.08, 0.0, 1.33, 0.01, 0.05, 0.05, 0.08, 0.0, 0.16, 0.21, 0.11, 0.0, 0.0, 0.13, 0.03], "other_optical_frequencies_cm-1": [54, 89, 91, 106, 115, 126, 131, 150, 206, 211, 232, 242, 298, 302, 359, 369, 430, 443, 500, 706, 763, 769, 778], "highest_polar_longitudinal_frequency_cm-1": 847}, "measured": ["Measured: refractive index 1.752 (at 589 nm, middle principal value).", "Measured: static permittivity 9 (polycrystal, microwave dielectric measurement)."], "structure": {"cell": {"a": 8.364, "c": 5.575}, "sites": [["Ba", "4e", 0.1652, 0.6652, 0.4923], ["Zn", "2a", 0, 0, 0], ["Ge", "4e", 0.3587, 0.8587, 0.0387], ["O", "2c", 0, 0.5, 0.842], ["O", "4e", 0.3614, 0.8614, 0.7295], ["O", "8f", 0.0798, 0.183, 0.8134]], "relaxed_in": "r²SCAN", "starting_structure": "a calculated one from the Materials Project"}, "ground_state": {"method": "r²SCAN", "program": "dft", "energy_above_hull_meV_per_atom": 0, "magnetic_order": "none"}, "notes_on_the_results": {"notes": ["Of the 5.82 that the ions add to the mean permittivity, 1.33 comes from the vibration at 307 cm⁻¹ (kinetic energy 76% O and 23% Ge), 0.63 from that at 103 cm⁻¹ (42% Ba, 22% O, 19% Zn and 17% Ge) and 0.63 from that at 168 cm⁻¹ (36% Ba, 33% Ge, 19% O and 12% Zn). The lowest vibration that adds 0.1 or more is at 92 cm⁻¹ (65% Ba and 18% Ge), and adds 0.62. The polar vibrations' mean frequency, weighted by what each adds and taken over inverse squares, is 155 cm⁻¹.", "The lowest optical vibration's kinetic energy is 94% Ba, and the highest one's 96% O."]}, "run_times": {"this_property": ["r²SCAN DFPT Γ-point phonons, permittivity and Born charges with their ground state (24 atoms, 24 k-points, 96-point k-mesh for the field's response in a reduced basis): 4.8 min on 16 vCPUs (AMD EPYC)."]}}